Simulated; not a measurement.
{"formula": "LiTl2Pu3O12", "space_group": "R-3m", "property": "refractive index and optical absorption", "method": {"name": "r²SCAN by independent particles, moved to HSE06's gap, without excitons, local fields, phonons or spin–orbit coupling", "program": "dft", "known_error": "We have no test on magnets, and in our tests on 54 other crystals with direct gaps over 1.2 eV, it missed the refractive index measured below the gap by 3% on average."}, "notes": ["Spin–orbit coupling, which is left out, splits a partly filled f shell, and may change the gap and this spectrum markedly.", "The onsets share the error of HSE06's gap. We have no test on such magnets, and in our tests on four magnetic dioxides of actinides HSE06 missed the measured gap by 0.3 eV on average.", "The remaining notes are on the crystal's structure and ground state.", "A partly filled 5f shell has several states in r²SCAN, and a calculation can end in one that is up to 0.1 eV per atom above the lowest, with another gap and another ranking of the magnetic orders.", "r²SCAN puts the filled 5f levels of plutonium too high and the empty ones too low, so the real gap may be much wider than r²SCAN's, as it was by 1.5 to 2 eV in our tests of three dioxides.", "The ground state's two gaps alone don't show whether spin–orbit coupling has inverted the bands.", "With spin–orbit coupling a gap in r²SCAN is usually too narrow, unless the bands are inverted, so it needn't be nearer the real one than the gap without.", "r²SCAN can choose the wrong magnetic order, or give one to a crystal that really has none."], "caution": "Some of these results are doubtful; see the notes after them.", "structure": {"cell": {"a": 7.798, "c": 16.965}, "sites": [["Li", "3a", 0, 0, 0], ["Tl", "6c", 0, 0, 0.3868], ["Pu", "9d", 0.5, 0, 0.5], ["O", "18h", 0.127, 0.873, 0.9338], ["O", "18h", 0.132, 0.868, 0.1946]], "relaxed_in": "r²SCAN", "starting_structure": "a calculated one from the Alexandria database"}, "values": {"refractive_index_at_long_wavelengths": 2.3, "electronic_permittivity": 5.27, "refractive_index_at_589_nm": 2.5, "refractive_index_at_589_nm_by_polarisation": {"across c": 2.61, "along c": 2.26}, "birefringence_at_long_wavelengths": 0.178, "birefringence_at_589_nm": 0.359, "abbe_number": null, "onset_of_direct_absorption_at_1_per_μm_eV": 2.71, "onset_above_band_gap_eV": 0.4, "onset_of_direct_absorption_at_10_per_μm_eV": 2.94, "direct_absorption_at_589_nm_per_μm": 0, "efficiency_of_an_ideal_solar_cell_0.5_μm_thick_by_direct_absorption_percent": 7.8}, "ground_state": {"method": "r²SCAN", "program": "dft", "energy_above_hull_meV_per_atom": 111, "magnetic_order": "ferrimagnetic", "kind_of_order_is_decided_in_this_method": false}, "notes_on_the_results": {"notes": ["Every transition is moved up by 1.17 eV, which makes the least direct gap 2.32 eV, as in HSE06. That is also its band gap.", "The transition across r²SCAN's least direct gap, at Γ, is forbidden or nearly so: its Kane energy 2|p|²/m is under 0.01 eV. No transition at that point up to 3.0 eV higher has a mean Kane energy of 1 eV.", "Direct absorption that is under 1 per μm, but can still matter in a thick piece, begins at the least direct gap of 2.32 eV.", "Some polarisation reaches 1 per μm at 2.70 eV, and at 2.94 eV all of them do, a spread of 0.24 eV. By axis, it is first reached at 2.70 eV across c and 2.92 eV along c.", "Up to 9 eV, the mean ε₂, smoothed by 0.1 eV, has peaks of 6.2 at 3.3 eV and 4.7 at 7.8 eV.", "The mean index rises by 0.2630 from 656 to 486 nm, for an Abbe number of 5.7, which doesn't count, since the crystal absorbs at or near those wavelengths.", "Sunlight (AM1.5G) offers 8.7 mA/cm² above the band gap of 2.32 eV, of which a film 500 nm thick on a mirror, with no reflection at its front, absorbs 4.3. With only the radiative loss of a perfect absorber with that gap, a film's efficiency would be 7.8%. That is as uncertain as the absorption near the edge.", "The shift exceeds the gap that it corrects, so the strength of the absorption near the edge is uncertain. Where that absorption is strong, the index is uncertain too, even at long wavelengths. In a magnet one shift for all transitions is crude, and those within an ion's own shell, which colour many such crystals, are missing. Its magnetic order, with its orbitals, has less symmetry than the given structure, and so adds to any difference between polarisations. Domains, or warmth, would average that part out. With Tl and Pu, spin–orbit coupling could lower the edge by anything from almost nothing to about 1.2 eV, and no value from this spectrum is corrected for that. If p, d or f levels of Tl and Pu form a band edge, spin–orbit coupling mixes them, which can brighten a weak or forbidden transition, though not one that parity forbids, and can shrink the spread between polarisations. r²SCAN misplaces the f levels of Pu, so the transitions from or to them are unreliable.", "The order of its spins splits polarisations that the given structure makes alike, so the spread of the onsets is unsure, and the birefringence may owe something to that order.", "The remaining notes are on the crystal's structure and ground state.", "The ground state's moments on plutonium are the spins alone, without the orbital moments that spin–orbit coupling brings. The real moments on plutonium, and their order, may be quite different, or they may vanish.", "The magnetic order is undecided, since the lowest states are too close to rank with confidence."]}, "run_times": {"this_property": ["HSE06 single point with band energies, 2 runs (18 atoms, 3×3×3 k-mesh, bands at 5 k-points, spin-polarised): 4.3 to 6.1 min each on 16 vCPUs.", "PBEsol+U single point, 2 runs (18 atoms, 2×2×2 k-mesh, spin-polarised): 18 to 27 s each on 4 vCPUs (Intel Xeon).", "PBEsol+U search for the lowest filling of the orbitals (18 atoms, 2×2×2 k-mesh, spin-polarised, light settings): 21 s on 4 vCPUs (Intel Xeon).", "r²SCAN single point with independent-particle optics, 2 runs (18 atoms, 196 k-points, spin-polarised): 74 s (1 k-point for the optics, 61 empty bands) and 17 min (97 empty bands, k·p interpolation between the k-points) on 16 vCPUs (Intel Xeon).", "Together these used 7.8 vCPU-hours."]}}